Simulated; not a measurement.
{"formula": "Ru2Zn6Ga", "space_group": "C2/m", "property": "orbital make-up of the electronic states", "method": {"name": "r²SCAN, with Löwdin's projections of the states", "program": "our DFT code", "known_error": "In our tests on 61 crystals, our DFT code and VASP agreed within 0.05 eV on a centre and 1 point on a share nine times in ten, but another choice of orbitals often changes a share by 10 to 60% of itself, and typically moves a centre by 0.1 eV, or by 0.3 for an early metal's d and 0.7 for a metal's p."}, "notes": ["Our DFT code projects the states on free atoms' orbitals, made orthogonal by Löwdin's method, and our own script averages over energy, so counts and shares are approximate.", "A shell's centre is the mean energy of the middle 80% of its filled states, over all its element's atoms, and its marks are the means around their 10% and 90% points. Its count includes its share of the bonds, so a formally empty shell has one too.", "In our tests against measurement (in arXiv:1505.05245 and arXiv:2007.11150), r²SCAN put the d states of Zn and Cd 1.6 to 3.2 eV too high.", "Energies are from the Fermi level, and states are counted down to −12 eV, or −17 for Zn 3d, Ga 4s and Ga 4p. A shell may have gaps between its marks, so its centre is a mean and needn't be a level. Weight in a distant band can pull a mark far out, and the centre too.", "Densities of states are of both spins, and are converged to about 5%, except beside narrow peaks and in dips. Those at the Fermi level are averaged over about 0.1 eV, so beside a steep edge they take in its tail.", "The rest of the states lies in shells that aren't named, such as most elements' outer s, or in no orbital, as between the atoms. Most metals' empty p shells aren't projected on, so their neighbours' counts and shares take in part of that weight."], "caution": "The crystal's structure or ground state is in some doubt; see the notes after the results.", "values": {"filled_shells": {"Ru 4d": {"electrons_per_atom": 7.9, "centre_eV": -2.24, "lower_mark_eV": -5.0, "upper_mark_eV": -0.7}, "Zn 3d": {"electrons_per_atom": 10.0, "centre_eV": -7.71, "lower_mark_eV": -8.4, "upper_mark_eV": -7.1}, "Ga 4s": {"electrons_per_atom": 1.3, "centre_eV": -7.49, "lower_mark_eV": -10.1, "upper_mark_eV": -3.1}, "Ga 4p": {"electrons_per_atom": 2.7, "centre_eV": -4.47, "lower_mark_eV": -8.3, "upper_mark_eV": -1.6}}, "states_at_the_fermi_level_per_eV_per_atom": 0.29, "mean_states_per_eV_per_atom_in_ranges_from_the_fermi_level": {"−1.5 to 0 eV": 0.51, "−0.3 to 0 eV": 0.34, "0 to 0.3 eV": 0.37, "0 to 1.5 eV": 0.33}, "shares_at_the_fermi_level_percent": {"Ru 4d": 52, "Ga 4p": 7, "Zn 3d": 2, "Ga 4s": 1, "the rest": 38}, "states_at_the_fermi_level_per_eV_per_atom_of_its_element": {"Ru 4d": 0.67, "Zn 3d": 0.007, "Ga 4s": 0.022, "Ga 4p": 0.18}}, "structure": {"cell": {"a": 12.118, "b": 3.565, "c": 6.089, "beta": 109.82}, "sites": [["Ru", "4i", 0.4477, 0, 0.6988], ["Zn", "4i", 0.1054, 0, 0.6499], ["Zn", "4i", 0.2266, 0, 0.3417], ["Zn", "4i", 0.3286, 0, 0.0016], ["Ga", "2a", 0, 0, 0]], "relaxed_in": "r²SCAN", "starting_structure": "a calculated one from the Alexandria database"}, "ground_state": {"method": "r²SCAN", "program": "our DFT code", "energy_above_hull_meV_per_atom": 83, "magnetic_order": "antiferromagnetic", "kind_of_order_is_decided_in_this_method": false}, "notes_on_the_results": {"notes": ["Within 1.5 eV of the Fermi level the density of states, per eV and atom and averaged over about 0.1 eV, is highest (0.80) at −1.40 eV. Within 1.5 eV of the Fermi level it is lowest (0.24) at the upper end of that range.", "The remaining notes are on the crystal's structure and ground state.", "The magnetic order is undecided, since the lowest states are too close to rank with confidence. DFT often gives a metal weak moments that the real one lacks, so this one's may not be real.", "The ground state leaves out spin–orbit coupling, which is strong on Ru, and can change or remove the moments, and with them the order and any gap."]}, "run_times": {"this_property": ["Our DFT code, r²SCAN single point with density of states (18 atoms, 10×10×10 k-mesh, 19×19×19 k-mesh for the density of states, spin-polarised): 15 min on 16 vCPUs (AMD EPYC)."]}}